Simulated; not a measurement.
{"material": "amorphous SiO₂/largely crystalline HfO₂ with an oxide layer of 75% Rb and 25% Ge", "family": "dipole layers between amorphous silica and largely crystalline hafnia", "design": {"dopant": "Rb", "codopant": "Ge", "share": 25}, "added_cations_1e14_per_cm2": {"Ge": 1.81, "Rb": 5.44}, "method": "Learned potentials made this structure. NEP89 quenched the two films, and PET-MAD relaxed them, and then, with every mass set to 25 u, melted the middle of the stack at 5000 K, held it at 3200 K for 4.5 ps, cooled it to 1400 K in 9 ps and then to 100 K, and relaxed it. r²SCAN at 500 eV (PAW, Γ point, dipole correction) then relaxed it for up to 12 steps, towards 0.12 eV/Å. Atoms tagged 0 stayed where the potentials put them, and those tagged 2 moved as one body. The undoped stacks' and crystalline oxides' values were calculated beforehand in the DFT code, with the same PAW files. A threshold shift is the vacuum step of a blank, which is the same stack with a layer of HfO₂, less this stack's.", "check_against_measurements": "This method missed its check: for six elements, differences between mean shifts were 0.32 V off, where 0.25 was allowed and predicting no change gives 0.44. That supports a large change's direction, and not its size. The other quantities are unchecked. No measured shift was compared for Ge. No measured shift was compared for Rb.", "limits": "There is no silicon channel, gate metal or fixed charge, and the layer was put at the interface by hand. The potentials have no explicit long-range electrostatics. PET-MAD's energies favour large dipoles more than r²SCAN's do, so it probably exaggerates differences between layers. The slab's free faces can set its gap. The melt's height is fixed by an assumed volume for each oxide, which the added thickness mostly repeats.", "note": "This is one small glass. Its step scatters from glass to glass by 0.6 to 1.2 V, depending on the layer, so only the mean of many is a prediction. A state's shares are as the DFT code divides it among the atoms, and another division would give other shares.", "zero_of_the_shifts": "The blank only adds HfO₂ to HfO₂, which should shift nothing, yet its vacuum step lies 0.26 ± 0.05 V from that of the stack with no layer, for an unknown cause. So the zero of these shifts is unsure by about that much, and those from the blank were mostly more negative than the measured ones.", "threshold_shift_of_all_cells_V": {"mean": -1.638, "standard_error": 0.102, "cells": 123, "mean_from_the_stack_with_no_layer": -1.373}, "r2SCAN": {"vacuum_step_hafnia_less_silica_eV": -1.299, "slab_gap_eV": 2.096, "highest_filled_state_shares": {"Si": 0.03, "O": 0.93, "Hf": 0.0, "Ge": 0.0, "Rb": 0.04}, "lowest_empty_state_shares": {"Si": 0.0, "O": 0.46, "Hf": 0.52, "Ge": 0.01, "Rb": 0.01}, "threshold_shift_V": -0.614, "largest_force_left_eV_per_angstrom": 0.173, "dopants": {"Ge": {"effective_coordination_number": 3.93, "oxygen_bond_angstrom": 1.756, "share_of_its_oxygens_on_Si": 0.12, "share_of_its_oxygens_on_Hf": 0.88}, "Rb": {"effective_coordination_number": 5.6, "oxygen_bond_angstrom": 2.934, "share_of_its_oxygens_on_Si": 0.68, "share_of_its_oxygens_on_Hf": 0.35}}, "Si_O_Si_bridges": 46, "oxygens_on_one_Si": 5, "O_O_bonds": 0}, "structure_from_the_learned_potentials": {"cell_angstrom": [10.5, 10.5, 29.0], "elements": "Si Si O O O O Si Si O Si Si Si O O Si O O O O O Si Si Si O Si Si O O Si Si O Si O O O O O Si Si O O O O O O O O O O O Si O Si O O O Si O O O Si O O O O O O O O Si Si O O O O O O O O Hf Hf O Hf Hf O O Hf O O Hf Hf O O O Hf O O O O O O O Hf O O Hf Hf Hf Hf O O Hf Hf O O O Hf Hf O O O O O O Hf O O Hf Hf O O O O Hf O O Hf O O O Hf O Hf O O Ge O Rb Rb Rb O O Rb Ge O O Rb O Rb", "tags": "010100010111011111010101011000001110111100011011101101011010000110011010122222112222222112211212121211111112222112212221112122121212211111221111111111111111111", "positions_angstrom": [[0.085, 1.847, 6.121], [1.056, 8.114, 9.123], [5.733, 1.923, 8.783], [2.375, 3.749, 11.976], [9.48, 2.924, 5.49], [9.494, 8.159, 6.061], [8.336, 3.964, 6.116], [1.279, 7.465, 13.591], [6.788, 7.422, 5.831], [3.742, 3.169, 11.363], [6.808, 1.846, 10.005], [2.308, 9.506, 11.767], [6.843, 3.628, 5.542], [3.239, 6.169, 11.128], [4.714, 6.809, 10.833], [3.953, 1.63, 11.561], [5.312, 7.457, 12.194], [10.348, 8.038, 13.059], [8.656, 5.58, 6.012], [5.816, 7.174, 14.809], [0.212, 9.227, 6.412], [9.731, 4.556, 11.045], [4.4, 2.756, 8.388], [9.505, 3.359, 12.092], [8.275, 7.118, 6.493], [8.872, 6.869, 9.495], [8.706, 7.9, 10.786], [4.267, 8.167, 5.05], [3.259, 9.254, 5.8], [3.869, 7.798, 8.168], [1.657, 8.867, 5.688], [5.261, 3.991, 5.803], [5.246, 0.206, 13.444], [8.599, 5.377, 10.016], [9.346, 5.796, 12.319], [4.216, 2.88, 5.178], [2.442, 8.345, 12.928], [4.924, 0.346, 11.918], [6.382, 6.952, 13.324], [3.693, 3.359, 9.717], [1.594, 2.156, 5.572], [10.28, 0.24, 5.925], [2.362, 7.375, 8.596], [4.711, 7.8, 9.55], [1.546, 0.245, 12.351], [8.092, 7.309, 8.113], [8.293, 1.625, 9.338], [1.431, 8.9, 10.481], [6.864, 3.246, 10.861], [3.715, 9.208, 7.37], [6.22, 4.547, 11.586], [5.743, 5.601, 10.446], [5.203, 6.975, 5.729], [4.842, 3.962, 12.231], [8.313, 3.641, 7.697], [6.752, 5.38, 12.892], [9.052, 7.343, 12.306], [0.012, 2.103, 7.722], [10.424, 7.006, 9.098], [4.516, 6.73, 7.168], [3.172, 1.799, 5.849], [5.078, 5.465, 5.103], [3.427, 1.845, 7.46], [0.725, 5.332, 10.823], [10.135, 3.48, 9.713], [3.462, 0.288, 5.292], [4.916, 3.97, 7.415], [3.87, 9.722, 11.29], [6.314, 0.634, 10.986], [9.313, 2.744, 8.591], [1.99, 5.324, 11.744], [0.502, 9.185, 8.03], [2.947, 0.641, 18.213], [4.309, 4.236, 22.138], [1.833, 2.481, 23.895], [4.642, 5.986, 23.949], [9.892, 2.478, 23.95], [1.833, 5.983, 23.896], [5.847, 2.496, 19.86], [9.512, 5.564, 18.761], [3.199, 9.482, 22.422], [7.082, 9.484, 23.894], [5.787, 7.732, 23.524], [0.535, 4.228, 23.525], [4.309, 0.734, 22.138], [1.781, 7.733, 21.937], [0.534, 7.729, 23.524], [4.644, 8.358, 17.075], [8.392, 2.184, 20.269], [0.538, 0.729, 23.525], [8.45, 9.482, 22.422], [8.398, 2.734, 16.503], [2.929, 6.198, 20.309], [9.562, 0.73, 22.137], [4.232, 2.49, 18.427], [7.032, 7.729, 21.937], [7.519, 8.38, 17.705], [1.833, 9.481, 23.895], [0.571, 5.806, 19.946], [7.083, 5.984, 23.897], [7.755, 4.144, 18.517], [2.958, 9.407, 20.217], [6.265, 4.504, 19.95], [7.122, 5.4, 16.207], [2.764, 2.433, 20.236], [1.385, 7.639, 19.923], [2.177, 4.399, 19.61], [3.198, 5.985, 22.423], [5.784, 0.732, 23.525], [4.641, 9.482, 23.949], [7.079, 2.481, 23.894], [4.257, 9.535, 18.58], [9.485, 9.621, 18.507], [9.892, 5.98, 23.947], [1.782, 4.232, 21.939], [6.099, 6.387, 18.777], [8.448, 2.479, 22.423], [8.449, 5.98, 22.422], [4.639, 2.485, 23.95], [5.779, 9.237, 19.87], [5.395, 0.651, 18.245], [0.461, 9.489, 19.958], [9.559, 4.228, 22.138], [9.496, 7.611, 19.113], [3.199, 2.484, 22.422], [7.031, 0.731, 21.938], [8.248, 9.585, 20.294], [5.784, 4.233, 23.526], [9.188, 2.356, 18.456], [7.029, 4.233, 21.939], [8.051, 5.895, 20.333], [1.782, 0.734, 21.938], [9.56, 7.731, 22.135], [7.303, 7.786, 19.753], [8.084, 0.583, 18.187], [0.14, 0.975, 18.525], [6.818, 0.663, 19.792], [4.39, 4.367, 19.381], [4.31, 7.734, 22.136], [9.892, 9.479, 23.949], [1.702, 0.608, 19.782], [2.654, 3.623, 17.819], [6.226, 7.176, 16.834], [1.88, 7.79, 17.972], [1.634, 5.905, 13.244], [0.641, 7.617, 16.729], [10.246, 6.122, 16.957], [1.538, 1.342, 9.813], [9.332, 0.665, 12.167], [3.652, 4.831, 15.189], [0.048, 3.775, 18.796], [7.781, 7.79, 13.23], [6.838, 0.167, 15.594], [7.069, 3.812, 16.833], [1.476, 7.536, 15.194], [10.238, 9.104, 16.725], [9.681, 4.387, 14.556], [5.469, 3.139, 16.881], [2.808, 10.462, 14.92]]}, "structure_after_r2SCAN": {"cell_angstrom": [10.5, 10.5, 29.0], "elements": "Si Si O O O O Si Si O Si Si Si O O Si O O O O O Si Si Si O Si Si O O Si Si O Si O O O O O Si Si O O O O O O O O O O O Si O Si O O O Si O O O Si O O O O O O O O Si Si O O O O O O O O Hf Hf O Hf Hf O O Hf O O Hf Hf O O O Hf O O O O O O O Hf O O Hf Hf Hf Hf O O Hf Hf O O O Hf Hf O O O O O O Hf O O Hf Hf O O O O Hf O O Hf O O O Hf O Hf O O Ge O Rb Rb Rb O O Rb Ge O O Rb O Rb", "tags": "010100010111011111010101011000001110111100011011101101011010000110011010122222112222222112211212121211111112222112212221112122121212211111221111111111111111111", "positions_angstrom": [[0.085, 1.847, 6.121], [1.054, 8.108, 9.123], [5.733, 1.923, 8.783], [2.424, 3.729, 12.006], [9.48, 2.924, 5.49], [9.494, 8.159, 6.061], [8.336, 3.964, 6.116], [1.232, 7.432, 13.562], [6.788, 7.422, 5.831], [3.784, 3.135, 11.384], [6.828, 1.802, 9.968], [2.297, 9.488, 11.789], [6.843, 3.628, 5.542], [3.264, 6.135, 11.077], [4.732, 6.766, 10.769], [4.022, 1.611, 11.654], [5.345, 7.42, 12.121], [10.359, 8.083, 12.968], [8.656, 5.58, 6.012], [5.884, 7.096, 14.719], [0.212, 9.227, 6.412], [9.763, 4.529, 11.054], [4.4, 2.756, 8.388], [9.525, 3.348, 12.105], [8.275, 7.118, 6.493], [8.878, 6.846, 9.477], [8.694, 7.886, 10.751], [4.267, 8.167, 5.05], [3.259, 9.254, 5.8], [3.869, 7.798, 8.168], [1.657, 8.867, 5.688], [5.261, 3.991, 5.803], [5.366, 0.025, 13.356], [8.611, 5.364, 10.033], [9.422, 5.808, 12.318], [4.216, 2.88, 5.178], [2.427, 8.351, 12.992], [4.96, 0.273, 11.867], [6.419, 6.905, 13.22], [3.695, 3.308, 9.738], [1.594, 2.156, 5.572], [10.28, 0.24, 5.925], [2.362, 7.375, 8.596], [4.728, 7.805, 9.533], [1.573, 0.251, 12.365], [8.092, 7.309, 8.113], [8.308, 1.59, 9.299], [1.413, 8.863, 10.509], [6.908, 3.198, 10.826], [3.715, 9.208, 7.37], [6.258, 4.521, 11.486], [5.756, 5.565, 10.349], [5.203, 6.975, 5.729], [4.898, 3.967, 12.184], [8.313, 3.641, 7.697], [6.841, 5.368, 12.761], [9.08, 7.341, 12.255], [0.012, 2.103, 7.722], [10.433, 6.986, 9.093], [4.516, 6.73, 7.168], [3.172, 1.799, 5.849], [5.078, 5.465, 5.103], [3.427, 1.845, 7.46], [0.764, 5.276, 10.788], [10.131, 3.464, 9.714], [3.462, 0.288, 5.292], [4.916, 3.97, 7.415], [3.843, 9.704, 11.253], [6.322, 0.571, 10.913], [9.313, 2.744, 8.591], [2.024, 5.294, 11.71], [0.502, 9.185, 8.03], [2.202, 0.003, 18.035], [3.587, 3.642, 21.97], [1.111, 1.887, 23.727], [3.92, 5.392, 23.781], [9.17, 1.884, 23.782], [1.111, 5.389, 23.728], [5.134, 1.869, 19.665], [8.896, 5.044, 18.511], [2.477, 8.889, 22.254], [6.36, 8.89, 23.726], [5.065, 7.138, 23.356], [-0.187, 3.634, 23.357], [3.587, 0.14, 21.97], [1.06, 7.139, 21.769], [-0.188, 7.135, 23.356], [4.024, 7.714, 16.867], [7.649, 1.671, 20.086], [-0.184, 0.135, 23.357], [7.728, 8.888, 22.254], [7.657, 2.164, 16.256], [2.242, 5.611, 20.149], [8.84, 0.136, 21.969], [3.521, 1.827, 18.271], [6.31, 7.135, 21.769], [6.976, 7.696, 17.64], [1.111, 8.887, 23.727], [-0.076, 5.158, 19.731], [6.361, 5.39, 23.729], [6.994, 3.592, 18.225], [2.252, 8.842, 20.097], [5.606, 3.879, 19.739], [6.015, 4.718, 15.909], [2.07, 1.837, 20.075], [0.63, 7.066, 19.785], [1.542, 3.81, 19.422], [2.476, 5.391, 22.255], [5.062, 0.138, 23.357], [3.919, 8.888, 23.781], [6.358, 1.887, 23.726], [3.455, 8.84, 18.392], [8.805, 9.05, 18.419], [9.17, 5.386, 23.779], [1.06, 3.638, 21.771], [5.401, 5.79, 18.624], [7.726, 1.885, 22.255], [7.727, 5.386, 22.254], [3.917, 1.891, 23.782], [5.02, 8.568, 19.678], [4.621, -0.035, 18.123], [-0.246, 8.95, 19.884], [8.837, 3.634, 21.97], [9.056, 7.041, 19.003], [2.477, 1.89, 22.254], [6.31, 0.137, 21.77], [7.511, 8.965, 20.131], [5.062, 3.639, 23.358], [8.42, 1.8, 18.256], [6.307, 3.64, 21.771], [7.414, 5.301, 20.124], [1.06, 0.14, 21.769], [8.838, 7.137, 21.967], [6.529, 7.166, 19.616], [7.35, -0.014, 18.032], [-0.614, 0.434, 18.446], [6.065, 0.025, 19.603], [3.719, 3.762, 19.172], [3.588, 7.14, 21.968], [9.17, 8.886, 23.781], [0.99, 0.033, 19.622], [1.947, 2.985, 17.648], [5.625, 6.626, 16.649], [1.369, 7.43, 17.917], [1.656, 5.905, 13.183], [0.187, 7.246, 16.597], [9.833, 5.706, 16.783], [1.538, 1.348, 9.828], [9.37, 0.669, 12.135], [2.818, 4.158, 15.174], [-0.713, 3.226, 18.476], [7.801, 7.775, 13.181], [7.15, -0.643, 15.179], [6.255, 3.15, 16.579], [1.196, 7.386, 15.179], [9.612, 8.607, 16.634], [8.903, 4.207, 14.452], [4.704, 2.375, 16.687], [3.129, 10.332, 14.915]]}, "run_times": ["melt and quench of 2 cells with the learned potential PET-MAD, 64 runs (159 atoms): 2,054 to 6,371 s each on 4 vCPUs (AMD EPYC, Intel Xeon).", "r²SCAN relaxation, 125 runs (159 atoms): 105 to 773 s each on 16 vCPUs (AMD EPYC, Intel Xeon).", "HSE06 single point, 4 runs (159 atoms): 440 to 1,208 s each on 16 vCPUs (AMD EPYC, Intel Xeon)."]}